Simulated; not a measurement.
{"formula": "Zr2V4Al3N3", "space_group": "C2/c", "property": "electric field gradients and quadrupole couplings", "method": {"name": "r²SCAN", "program": "dft", "known_error": "In our tests on 74 crystals, none a known magnet or with a U, 83 quadrupole couplings lay typically 10% from the measured ones, but small ones can be far off, and in four salts with nearly degenerate d orbitals Fe's Mössbauer splittings were mostly 1.6 to 3 times too large."}, "notes": ["The gradients are for atoms at rest. Vzz is the tensor's principal value of largest size. A coupling is the size of eQVzz/h, for the isotope's tabulated quadrupole moment Q (Stone, IAEA, INDC(NDS)-0833, 2021). A site's number counts its element's sites in the structure's order.", "The gradients are those of the magnetic state, whose order, uneven filling of the orbitals or slight distortion can give a site a gradient or an asymmetry that the structure's symmetry forbids. Where it makes a site's atoms differ, the largest is given. An NQR line leaves out the hyperfine field of that order, which would split it."], "caution": "The crystal's structure or ground state is in some doubt; see the notes after the results.", "values": {"sites": {"Zr": {"Vzz_1e21_V_per_m2": 0.46, "asymmetry": 0.32, "isotope": "91Zr", "quadrupole_coupling_size_MHz": 1.98, "highest_NQR_line_MHz": 0.581}, "V1": {"Vzz_1e21_V_per_m2": -1.37, "asymmetry": 0.3, "isotope": "51V", "quadrupole_coupling_size_MHz": 1.72, "highest_NQR_line_MHz": 0.365}, "V2": {"Vzz_1e21_V_per_m2": -1.57, "asymmetry": 0.34, "isotope": "51V", "quadrupole_coupling_size_MHz": 1.97, "highest_NQR_line_MHz": 0.417}, "Al1": {"Vzz_1e21_V_per_m2": -2.34, "asymmetry": 0.44, "Vzz_axis": "at 89° to its shortest bond (to Al)", "isotope": "27Al", "quadrupole_coupling_size_MHz": 8.28, "highest_NQR_line_MHz": 2.4}, "Al2": {"Vzz_1e21_V_per_m2": -2.32, "asymmetry": 0.45, "Vzz_axis": "at 89° to its shortest bond (to Al)", "isotope": "27Al", "quadrupole_coupling_size_MHz": 8.24, "highest_NQR_line_MHz": 2.38}, "N1": {"Vzz_1e21_V_per_m2": 1.19, "asymmetry": 0.2, "isotope": "14N", "quadrupole_coupling_size_MHz": 0.59, "highest_NQR_line_MHz": 0.472}, "N2": {"Vzz_1e21_V_per_m2": 0.58, "asymmetry": 0.6, "isotope": "14N", "quadrupole_coupling_size_MHz": 0.285, "highest_NQR_line_MHz": 0.257}}}, "structure": {"cell": {"a": 9.046, "b": 5.237, "c": 13.372, "beta": 103.05}, "sites": [["Zr", "8f", 0.0431, 0.0815, 0.8853], ["V", "8f", 0.1082, 0.4141, 0.0741], ["V", "8f", 0.2266, 0.4181, 0.4259], ["Al", "4e", 0, 0.4299, 0.25], ["Al", "8f", 0.2435, 0.1602, 0.2499], ["N", "4c", 0.25, 0.25, 0], ["N", "8f", 0.0819, 0.2457, 0.4999]], "relaxed_in": "r²SCAN", "starting_structure": "a calculated one from the Open Quantum Materials Database"}, "ground_state": {"method": "r²SCAN", "program": "dft", "energy_above_hull_meV_per_atom": 4, "magnetic_order": "antiferromagnetic"}, "notes_on_the_results": {"notes": ["By Löwdin's projections, Al1's p orbital along the axis of Vzz holds 1.02 electrons, and the two across it 0.77 each on average; Al2's p orbital along the axis of Vzz holds 1.02 electrons, and the two across it 0.78 each on average. These counts move charge from anions to cations, so they compare only between sites with like neighbours, and to about 0.03 electron. In our tests such counts followed large changes of a gradient, but not always those of about 10%.", "At Zr, V1, V2, N1 and N2, a coarser mesh of k-points may change the gradient by up to a quarter, or by 0.04 × 10²¹ V/m² where it is small.", "The remaining notes are on the crystal's structure and ground state.", "Only some starts reach its moments, and DFT often gives such a metal moments that the real one lacks, so this one's may not be real."]}, "run_times": {"this_property": ["r²SCAN single point with electric field gradients, 2 runs (24 atoms, spin-polarised): 3.9 min (297 k-points) and 6.0 min (576 k-points) on 16 vCPUs (AMD EPYC).", "r²SCAN single point (24 atoms, 297 k-points, spin-polarised): 4.3 min on 16 vCPUs (AMD EPYC).", "Together these used 3.8 vCPU-hours."]}}